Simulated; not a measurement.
{"formula": "Hf9Mo4Fe", "space_group": "P6_3/mmc", "property": "Bader charges", "method": {"name": "r²SCAN, with Bader's analysis of the density", "program": "our DFT code", "known_error": "In our tests on over 100 crystals, our DFT code's and VASP's mean charges of an element differed by 0.01 e in the median, and by about 0.3 e at most, in perchlorates, where our DFT code's match a calculation with all the electrons."}, "notes": ["Sites are numbered by element in the order of the structure's list, and are given only where an element's atoms differ by 0.05 e or more.", "A Bader charge is not an oxidation state: in a salt it's usually smaller, and in an alloy it also counts how the atoms share the space.", "Our own script averages the atoms' charges, and gives any maximum of the density on a bond between two like atoms of a non-metal or metalloid to those atoms.", "Electrons between the atoms, as in an electride, count as an atom's unless the density has a maximum there.", "The values leave out spin–orbit coupling.", "The remaining notes are on the crystal's structure and ground state.", "r²SCAN puts the magnetic metals Cr, Fe and Co too low in energy beside many of their compounds, so one that has been made can seem unstable, most of all where that element is among its competing phases."], "caution": "The crystal's structure or ground state is in some doubt; see the notes after the results.", "values": {"mean_charges_e": {"Hf": 0.83, "Mo": -1.28, "Fe": -2.32}, "charges_of_unlike_sites_e": {"Hf1": 0.62, "Hf2": 0.93, "Mo1": -0.65, "Mo2": -1.49}, "mean_basin_volumes_Å3": {"Hf": 18.1, "Mo": 22.0, "Fe": 21.7}}, "structure": {"cell": {"a": 8.664, "c": 8.392}, "sites": [["Hf", "6h", 0.5408, 0.0816, 0.25], ["Hf", "12k", 0.202, 0.404, 0.0588], ["Mo", "2a", 0, 0, 0], ["Mo", "6h", 0.8888, 0.7776, 0.25], ["Fe", "2c", "1/3", "2/3", 0.25]], "relaxed_in": "r²SCAN", "starting_structure": "a calculated one from the Materials Project"}, "ground_state": {"method": "r²SCAN", "program": "our DFT code", "energy_above_hull_meV_per_atom": 13, "magnetic_order": "ferromagnetic", "kind_of_order_is_decided_in_this_method": false}, "notes_on_the_results": {"notes": ["The remaining notes are on the crystal's structure and ground state.", "The magnetic order is undecided, since the lowest states are too close to rank with confidence. DFT often gives a metal weak moments that the real one lacks, so this one's may not be real."]}, "run_times": {"this_property": ["Our DFT code, r²SCAN single point with Bader charges (28 atoms, 6×6×6 k-mesh, spin-polarised): 4.0 min on 32 vCPUs (Intel Xeon)."]}}